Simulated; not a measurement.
{"formula": "Sr2Ag2TeSeF2", "space_group": "P4mm", "property": "electronic permittivity and Born charges", "method": {"name": "HSE06 perturbation theory, with the ions held, on the structure from r²SCAN", "program": "dft", "known_error": "In our tests of HSE06 on 19 crystals without moments, the electronic permittivity was typically 2% from the measured one, and at worst 35% too low."}, "notes": ["The indices and the reflectance, at normal incidence, hold well below the gap and above the vibrations, and the polarisability is by Clausius and Mossotti's relation. A single permittivity is a mean over directions, and the single index and the reflectance follow from the mean electronic permittivity. The principal indices are listed lowest first, and the birefringence is their spread.", "Tensors have x along a and y in the plane of a and b, and a Born tensor is that of the atom at its site's listed position, with a row for each direction of the field. An element's sites are numbered in the structure's order.", "The structure's stability wasn't tested in HSE06.", "The values leave out spin–orbit coupling.", "The remaining notes are on the crystal's structure and ground state.", "r²SCAN puts Cu's and Ag's filled d levels too high, so such a compound's gap is typically 0.6 to 1.1 eV too narrow, and can close.", "With spin–orbit coupling a gap in r²SCAN is usually too narrow, so it needn't be nearer the real one than the gap without."], "caution": "Some of these results are doubtful; see the notes after them.", "structure": {"cell": {"a": 4.245, "c": 9.521}, "sites": [["Ag", "2c", 0.5, 0, 0], ["Sr", "1a", 0, 0, 0.3356], ["Sr", "1b", 0.5, 0.5, 0.6172], ["Te", "1a", 0, 0, 0.794], ["Se", "1b", 0.5, 0.5, 0.1902], ["F", "2c", 0.5, 0, 0.4791]], "relaxed_in": "r²SCAN", "starting_structure": "a calculated one from the Open Quantum Materials Database"}, "values": {"electronic_permittivity": 5.21, "refractive_index": 2.28, "principal_refractive_indices": [2.103, 2.368, 2.368], "birefringence": 0.265, "reflectance_below_the_gap": 0.153, "electronic_polarisability_Å3_per_formula_unit": 23.9, "electronic_permittivity_tensor": [[5.61, 0, 0], [0, 5.61, 0], [0, 0, 4.42]], "born_charges_e": [{"site": "Ag", "mean": 0.97, "tensor": [[1.04, 0, 0], [0, 1.21, 0], [0, 0, 0.64]]}, {"site": "Sr1", "mean": 2.93, "tensor": [[2.73, 0, 0], [0, 2.73, 0], [0, 0, 3.32]]}, {"site": "Sr2", "mean": 2.88, "tensor": [[2.66, 0, 0], [0, 2.66, 0], [0, 0, 3.3]]}, {"site": "Te", "mean": -1.97, "tensor": [[-2.24, 0, 0], [0, -2.24, 0], [0, 0, -1.43]]}, {"site": "Se", "mean": -2.26, "tensor": [[-2.58, 0, 0], [0, -2.58, 0], [0, 0, -1.63]]}, {"site": "F", "mean": -1.75, "tensor": [[-1.39, 0, 0], [0, -1.45, 0], [0, 0, -2.42]]}]}, "ground_state": {"method": "r²SCAN", "program": "dft", "energy_above_hull_meV_per_atom": 17, "magnetic_order": "none"}, "notes_on_the_results": {"notes": ["Those differ slightly, which adds to the error of any difference between the runs, and can by itself fail a check.", "The field's k-mesh was a little too coarse. So HSE06's response is corrected by two thirds of the change that r²SCAN shows from that mesh to a converged one, since HSE06's electronic permittivity changed by about that share in our tests. Uncorrected, the mean electronic permittivity is 5.09."]}, "run_times": {"this_property": ["HSE06 single point (8 atoms, 32 k-points): 11 s on 16 vCPUs (Intel Xeon).", "HSE06 DFPT permittivity and Born charges with their ground state (8 atoms, 32 k-points): 3.4 min on 16 vCPUs (Intel Xeon).", "r²SCAN DFPT permittivity and Born charges with their ground state (8 atoms, 32 k-points): 80 s on 4 vCPUs (Intel Xeon).", "r²SCAN DFPT permittivity and Born charges with their ground state (8 atoms, 100 k-points, further k-points of its own for the field's response): 83 s on 4 vCPUs (AMD EPYC).", "Together these used 68 vCPU-minutes."]}}